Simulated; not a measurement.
{"formula": "CeTiAsO2", "space_group": "Cmcm", "property": "electric field gradients and quadrupole couplings", "method": {"name": "r²SCAN", "program": "dft", "known_error": "In our tests on 74 crystals, none a known magnet or with a U, 83 quadrupole couplings lay typically 10% from the measured ones, but small ones can be far off, and in four salts with nearly degenerate d orbitals Fe's Mössbauer splittings were mostly 1.6 to 3 times too large."}, "notes": ["The gradients are for atoms at rest. Vzz is the tensor's principal value of largest size. A coupling is the size of eQVzz/h, for the isotope's tabulated quadrupole moment Q (Stone, IAEA, INDC(NDS)-0833, 2021).", "Spin–orbit coupling is left out, which can move the gradients at and beside Ce. In our tests it moved some heavy elements' by next to nothing, and Bi's in Bi₂Se₃ by over half.", "The gradients are those of the magnetic state, whose order, uneven filling of the orbitals or slight distortion can give a site a gradient or an asymmetry that the structure's symmetry forbids. Where it makes a site's atoms differ, the largest is given. An NQR line leaves out the hyperfine field of that order, which would split it.", "The remaining notes are on the crystal's structure and ground state.", "r²SCAN leaves the 4f electron of trivalent Ce at the Fermi level, which can make an insulator a metal. A partly filled 4f shell has several states in r²SCAN, and a calculation can end in one that is up to 0.1 eV per atom above the lowest.", "Without a U, r²SCAN can turn an insulating oxide or halide with moments into a metal.", "r²SCAN can give a metal moments that are too large, or that the real one lacks, and can choose the wrong order."], "caution": "Some of these results are doubtful; see the notes after them.", "structure": {"cell": {"a": 3.741, "b": 11.49, "c": 7.097}, "sites": [["Ce", "4c", 0, 0.2723, 0.25], ["Ti", "4a", 0, 0, 0], ["As", "4c", 0, 0.5447, 0.25], ["O", "8f", 0, 0.1626, 0.5537]], "relaxed_in": "r²SCAN", "starting_structure": "a calculated one from the Alexandria database"}, "values": {"sites": {"Ce": {"Vzz_1e21_V_per_m2": null}, "Ti": {"Vzz_1e21_V_per_m2": -12.0, "asymmetry": 0.05, "isotope": "49Ti", "quadrupole_coupling_size_MHz": 71.9, "highest_NQR_line_MHz": 15.4}, "As": {"Vzz_1e21_V_per_m2": -9.89, "asymmetry": 0.06, "Vzz_axis": "along b", "isotope": "75As", "quadrupole_coupling_size_MHz": 74.4, "highest_NQR_line_MHz": 37.2}, "O": {"Vzz_1e21_V_per_m2": -1.08, "asymmetry": 0.53, "isotope": "17O", "quadrupole_coupling_size_MHz": 0.67, "highest_NQR_line_MHz": 0.191}}}, "ground_state": {"method": "r²SCAN", "program": "dft", "energy_above_hull_meV_per_atom": 0, "magnetic_order": "ferromagnetic", "kind_of_order_is_decided_in_this_method": false}, "notes_on_the_results": {"notes": ["In 10²¹ V/m², Vzz comes out as +13.7 (asymmetry 0.25) at Ce. That isn't given as a value, since the f shell may be partly filled, and this calculation can't be relied on for which of its orbitals are filled.", "By Löwdin's projections, As's p orbital along the axis of Vzz holds 1.38 electrons, and the two across it 1.27 each on average. These counts move charge from anions to cations, so they compare only between sites with like neighbours, and to about 0.03 electron. In our tests an imbalance of under 0.2 electron followed the gradient poorly.", "At Ti and O, a coarser mesh of k-points may change the gradient by up to a quarter, or by 0.04 × 10²¹ V/m² where it is small.", "The remaining notes are on the crystal's structure and ground state.", "The magnetic order is undecided, since the lowest states are too close to rank with confidence."]}, "run_times": {"this_property": ["r²SCAN single point with electric field gradients, with its SCF unconverged, 4 runs (20 atoms, spin-polarised): from 6.3 min (288 k-points) to 36 min (693 k-points) on 16 vCPUs (AMD EPYC), summing to 75 min.", "r²SCAN single point with electric field gradients, 2 runs (20 atoms, spin-polarised): 43 min (288 k-points) and 85 min (693 k-points) on 32 vCPUs.", "r²SCAN single point, with its SCF unconverged (20 atoms, 384 k-points, spin-polarised): 11 min on 16 vCPUs (AMD EPYC).", "r²SCAN single point (20 atoms, 384 k-points, spin-polarised): 54 min on 32 vCPUs (Intel Xeon).", "Together these used 120 vCPU-hours."]}}